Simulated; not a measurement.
{"formula": "SrRu3O9", "space_group": "P2_1/m", "property": "dielectric response", "method": {"name": "PBEsol+U (U = 3.5 eV on Ru) perturbation theory, at 0 K", "program": "dft", "known_error": "In our tests of PBEsol on magnetic insulators, nearly all with a U, the electronic permittivity was typically 17% above the measured one (17 crystals, whose mean errors ran from 5 to 40%), and the static one typically 15% off, mostly too high, and at worst by about 43% (19, many measured at room temperature), but no tested crystal had a moment on a 4d or 5d metal."}, "notes": ["HSE06, or a U, can also open a gap in a crystal that is really a metal, and an insulator's response then doesn't apply to it.", "The remaining notes are on the crystal's structure and ground state.", "A non-collinear magnetic order, of which none was calculated, may be lower.", "Without a U, r²SCAN can turn an insulating oxide or halide with moments into a metal.", "r²SCAN can give a metal moments that are too large, or that the real one lacks, and can choose the wrong order."], "caution": "Some of these results are doubtful; see the notes after them.", "values": {"static_permittivity": null, "electronic_permittivity": null, "ionic_permittivity": null, "refractive_index": null, "principal_refractive_indices": null, "birefringence": null, "reflectance_below_the_gap": null, "electronic_polarisability_Å3_per_formula_unit": null, "static_permittivity_tensor": null, "electronic_permittivity_tensor": null, "born_charges_e": null, "infrared_active_frequencies_cm-1": null, "permittivity_that_each_adds": null, "other_optical_frequencies_cm-1": null, "highest_polar_longitudinal_frequency_cm-1": null}, "structure": {"cell": {"a": 5.444, "b": 7.406, "c": 7.882, "beta": 94}, "sites": [["Sr", "2e", 0.0367, 0.25, 0.4384], ["Ru", "2a", 0, 0, 0], ["Ru", "4f", 0.4672, 0.0019, 0.6951], ["O", "2e", 0.0685, 0.25, 0.99], ["O", "2e", 0.3815, 0.25, 0.6828], ["O", "2e", 0.4478, 0.25, 0.301], ["O", "4f", 0.1646, 0.5472, 0.7913], ["O", "4f", 0.2829, 0.5361, 0.4736], ["O", "4f", 0.3012, 0.5372, 0.1244]], "relaxed_in": "r²SCAN", "starting_structure": "a calculated one from the Alexandria database"}, "ground_state": {"method": "r²SCAN", "program": "dft", "energy_above_hull_meV_per_atom": 53, "magnetic_order": "antiferromagnetic"}, "notes_on_the_results": {"notes": ["No permittivity is given. In r²SCAN the gap is under 0.3 eV, so the crystal was relaxed again in PBEsol+U, with a U of 3.5 eV on Ru. These results are for that crystal, and the structure that is given is the one from which it began. The new cell is 0.7% smaller. In PBEsol+U the crystal has no gap, so it screens a steady field completely.", "The crystal has no gap in r²SCAN, and a separate run found one of 0.29 eV in HSE06.", "The remaining notes are on the crystal's structure and ground state.", "The ground state leaves out spin–orbit coupling, which is strong on Ru, and can change or remove the moments, and with them the order and any gap."]}, "run_times": {"this_property": ["PBEsol+U single point, 8 runs (52 atoms, spin-polarised): from 8 s (16 k-points) to 68 s (160 k-points) on 16 vCPUs, summing to 3.1 min.", "PBEsol+U search for the lowest filling of the orbitals (52 atoms, 6 k-points, spin-polarised, light settings): 2.1 min on 16 vCPUs (AMD EPYC).", "PBEsol+U relaxation (52 atoms, 64 k-points, spin-polarised, 6 steps): 2.1 min on 16 vCPUs (Intel Xeon).", "PBEsol+U single point with band energies (52 atoms, 160 k-points, bands at 134 k-points, spin-polarised): 4.5 min on 16 vCPUs (Intel Xeon).", "Together these used 3.2 vCPU-hours."]}}